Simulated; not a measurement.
{"formula": "Ti4MnPd3", "space_group": "P4/mmm", "property": "relaxed structure and formation energy", "method": {"name": "r²SCAN", "program": "dft", "known_error": "On alloys and other crystals with few anions or none in our tests, it missed measured formation enthalpies by 0.05 eV per atom and volumes by 1.5% on average. Its competing phases and elements may have used one too. Put on one zero, their energies agreed within 0.13 meV per atom in nine of ten, but about one magnetic run in fifty ended in another state."}, "notes": ["A learned potential took the relaxation's first steps, and DFT finished it. No distortion of lower symmetry was looked for, except any that an order of spins or orbitals brings, so the crystal may be unstable against one.", "The hull is built from a list of measured and predicted phases of these elements, in the same method. Most of those were relaxed by a learned potential and then loosely by DFT, which in a few left the potential's cell as it was.", "In our tests the cohesive energies of 22 transition metals missed by 0.4 eV per atom on average, and a compound carries its elements' errors in proportion.", "The states at the Fermi level are averaged over about 0.1 eV.", "A label such as Ti1 counts that element's sites, in the structure's order.", "The formation energy is relative to ω-Ti (lower in r²SCAN than its usual form), antiferromagnetic δ-Mn (lower in r²SCAN than its usual form) and fcc Pd (ferromagnetic in r²SCAN, unlike the real metal; the moments lower that metal by about 10 meV per Pd atom).", "Our list of phases has no other structure of this formula, so none was compared.", "r²SCAN can give a metal moments that are too large, or that the real one lacks, and can choose the wrong order."], "caution": "Some of these results are doubtful; see the notes after them.", "values": {"formation_energy_eV_per_atom": -0.463, "energy_above_hull_meV_per_atom": 13, "cohesive_energy_eV_per_atom": 4.75, "band_gap_eV": 0.0, "states_at_fermi_level_per_eV_per_atom": 0.73, "unenhanced_sommerfeld_coefficient_mJ_per_K2_per_mol_of_atoms": 1.73, "density_g_per_cm3": 7.86, "volume_Å3_per_atom": 14.95, "magnetic_order": "antiferromagnetic", "kind_of_order_is_decided_in_this_method": false, "net_moment_μB_per_formula_unit": 0.0, "dimensions_of_bonding": 3, "is_polar": false, "nearest_neighbours_Å": {"Ti–Mn": 2.53, "Ti–Pd": 2.73}, "neighbours": {"Ti1": "4 Mn at 2.53 Å, 4 Pd at 2.73 Å and 5 Ti (1 at 2.88 and 4 at 2.93 Å)", "Ti2": "8 Pd (4 at 2.78 and 4 at 2.81 Å) and 4 Ti at 2.93 Å [cuboctahedron]", "Mn": "8 Ti at 2.53 Å and 4 Mn at 2.93 Å", "Pd1": "8 Ti at 2.78 Å and 4 Pd at 2.93 Å [cuboctahedron]", "Pd2": "8 Ti (4 at 2.73 and 4 at 2.81 Å) and 4 Pd at 2.93 Å"}, "shortest_distances_of_other_pairs_Å": {"Mn–Pd": 3.21}, "lowest_mixture_of_other_formulas": [{"formula": "Ti2Pd", "space_group": "I4/mmm", "share_of_atoms": 0.75, "formation_energy_eV_per_atom": -0.453, "structure_is_from": "the Materials Project"}, {"formula": "MnPd", "space_group": "P4/mmm", "share_of_atoms": 0.25, "formation_energy_eV_per_atom": -0.544, "structure_is_from": "the Materials Project"}], "energy_above_that_mixture_meV_per_atom": 13}, "structure": {"cell": {"a": 2.933, "c": 13.895}, "sites": [["Ti", "2g", 0, 0, 0.1037], ["Ti", "2g", 0, 0, 0.367], ["Mn", "1c", 0.5, 0.5, 0], ["Pd", "1d", 0.5, 0.5, 0.5], ["Pd", "2h", 0.5, 0.5, 0.2309]], "relaxed_in": "r²SCAN", "before_relaxation": {"source": "a calculated one from the Alexandria database", "space_group": "P4/mmm", "cell": {"a": 2.946, "c": 13.947}, "sites": [["Ti", "2g", 0, 0, 0.104], ["Ti", "2g", 0, 0, 0.3675], ["Mn", "1c", 0.5, 0.5, 0], ["Pd", "1d", 0.5, 0.5, 0.5], ["Pd", "2h", 0.5, 0.5, 0.2333]]}}, "notes_on_the_results": {"notes": ["The relaxed crystal is itself among the listed phases, one from Alexandria.", "The magnetic order is undecided, since the lowest states are too close to rank with confidence."]}, "run_times": {"relaxation_and_ground_state": ["The learned potential PET-OMat, first guess at the structure, which DFT may not use (8 atoms): 10 s on 4 vCPUs (AMD EPYC).", "r²SCAN single point, 17 runs: from 14 s (8 atoms, 507 k-points, light settings) to 66 s (16 atoms, 196 k-points, spin-polarised, light settings) on 4 vCPUs (AMD EPYC), summing to 10 min.", "r²SCAN single point, 4 runs (spin-polarised): from 20 s (16 atoms, 200 k-points, light settings) to 59 s (32 atoms, 128 k-points, light settings) on 16 vCPUs (AMD EPYC), summing to 2.3 min.", "r²SCAN relaxation, 5 runs (8 atoms, spin-polarised): from 15 s (324 k-points, 6 steps) to 34 s (288 k-points, 11 steps) on 16 vCPUs (AMD EPYC), summing to 2.0 min.", "r²SCAN single point, 5 runs (spin-polarised, light settings): from 63 s (16 atoms, 200 k-points) to 8.1 min (8 atoms, 392 k-points) on 4 vCPUs (AMD EPYC), summing to 22 min.", "r²SCAN single point, 3 runs (16 atoms, spin-polarised, light settings): from 49 s (196 k-points) to 91 s (200 k-points) on 16 vCPUs (AMD EPYC), summing to 3.3 min.", "r²SCAN single point with band energies (16 atoms, 392 k-points, bands at 126 k-points, spin-polarised): 43 s on 16 vCPUs (AMD EPYC).", "Together these used 4.3 vCPU-hours."]}}